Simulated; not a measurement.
{"formula": "TiAuGa", "space_group": "F-43m", "property": "Raman spectrum", "method": {"name": "harmonic modes at Γ, from force constants, Born charges and Raman tensors by perturbation theory in r²SCAN, with Placzek's formula for a powder's areas at 532 nm and 300 K, off resonance", "program": "The DFT code, with our own scripts for the modes, their symmetries and their areas", "known_error": "In our tests on 40 insulators, half of 110 measured Raman lines were met within 1.4%, and nine in ten within 7%; the line of largest area was the one that is measured strongest in 8 of 10 crystals (whose spectra we took from memory), and no efficiency was set against a measured one."}, "notes": ["Strongest means of largest area. Widths aren't calculated, and a narrow line may stand taller.", "Stability away from Γ wasn't calculated.", "The values leave out spin–orbit coupling.", "The remaining notes are on the crystal's structure and ground state.", "In an intermetallic compound, boride, carbide or silicide of a transition metal, the gap in r²SCAN can be too wide as well as too narrow.", "With spin–orbit coupling a gap in r²SCAN is usually too narrow, so it needn't be nearer the real one than the gap without."], "caution": "Some of these results are doubtful; see the notes after them.", "structure": {"cell": {"a": 6.049}, "sites": [["Ti", "4a", 0, 0, 0], ["Au", "4c", 0.25, 0.25, 0.25], ["Ga", "4b", 0.5, 0.5, 0.5]], "relaxed_in": "r²SCAN", "starting_structure": "a calculated one from the Alexandria database"}, "values": {"lines_allowed_by_symmetry": 2, "strongest_line_cm-1": 229, "strongest_line_percent_of_area": 69, "strongest_line_efficiency_1e-9_per_cm_per_sr": 17000, "total_efficiency_1e-9_per_cm_per_sr": 25000, "lines": [{"frequency_cm-1": 180, "symmetry": "T2", "area_percent_of_strongest": 44, "kinetic_energy_and_motion": "Ga 77%, Au 21%"}, {"frequency_cm-1": 229, "symmetry": "T2", "area_percent_of_strongest": 100, "kinetic_energy_and_motion": "Ti 83%, Au 17%"}], "optical_modes_by_where_symmetry_allows_them": {"Raman and infrared": "2T2"}, "mean_electronic_permittivity": 22.3}, "ground_state": {"method": "r²SCAN", "program": "dft", "energy_above_hull_meV_per_atom": 17, "magnetic_order": "none"}, "notes_on_the_results": {"notes": ["With a least direct gap of only 1.14 eV in r²SCAN, the Raman strengths are rough, and in our test a gap of 1.2 eV gave ZnO the wrong strongest line. They grow fast as a gap narrows, so any error in the gap shows in them, and a laser of 2.33 eV that is near the real gap, or above it, gives other strengths, by resonance.", "Polar modes are given at their transverse frequencies, with only the Raman area that is scattered within about 15 cm⁻¹ of those. Their longitudinal and oblique waves scatter at other frequencies, up to 245 cm⁻¹, and are left out of the lines, the total and the shares.", "The remaining notes are on the crystal's structure and ground state.", "The crystal lies 17 meV per atom above another structure of this formula, one from our own calculations in space group P6_3mc."]}, "run_times": {"this_property": ["r²SCAN DFPT Γ-point phonons, permittivity and Born charges with their ground state (3 atoms, 432 k-points, further k-points of its own for the field's response): 24 s on 4 vCPUs (Intel Xeon).", "r²SCAN DFPT Raman tensors and χ⁽²⁾ with their ground state (3 atoms, 6×6×6 k-mesh, 8×8×8 k-mesh for the density and further k-points of its own for the field's response): 34 s on 16 vCPUs (Intel Xeon).", "Together these used 11 vCPU-minutes."]}}